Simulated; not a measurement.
{"formula": "SrPdBi", "space_group": "P6_3/mmc", "property": "electric field gradients and quadrupole couplings", "method": {"name": "r²SCAN+rVV10", "program": "our DFT code", "known_error": "In our tests on 74 crystals, none a known magnet or with a U, 83 quadrupole couplings lay typically 10% from the measured ones, but small ones can be far off, and in four salts with nearly degenerate d orbitals Fe's Mössbauer splittings were mostly 1.6 to 3 times too large."}, "notes": ["The gradients are for atoms at rest. Vzz is the tensor's principal value of largest size. A coupling is the size of eQVzz/h, for the isotope's tabulated quadrupole moment Q (Stone, IAEA, INDC(NDS)-0833, 2021, and for Bi arXiv:2503.19488). The gradients are calculated with harder PAW data than usual, which can change the gradients at elements other than Bi by about a tenth.", "Spin–orbit coupling is left out, which can move the gradients at and beside Bi. In our tests it moved some heavy elements' by next to nothing, and Bi's in Bi₂Se₃ by over half.", "The gradient at Pd is what is left of large parts that cancel. In our repeats of gradients over 0.3 × 10²¹ V/m² that passed our other checks, our DFT code's and VASP's sizes differed by over a quarter at 3 of 36 sites of Pd and 12 of 55 of Pt.", "The gradients are those of the magnetic state, whose order, uneven filling of the orbitals or slight distortion can give a site a gradient or an asymmetry that the structure's symmetry forbids. Where it makes a site's atoms differ, the largest is given. An NQR line leaves out the hyperfine field of that order, which would split it."], "caution": "Some of these results are doubtful; see the notes after them.", "values": {"sites": {"Sr": {"Vzz_1e21_V_per_m2": -0.83, "asymmetry": 0.0, "isotope": "87Sr", "quadrupole_coupling_size_MHz": 6.11, "highest_NQR_line_MHz": 1.02}, "Pd": {"Vzz_1e21_V_per_m2": 3.74, "asymmetry": 0.0, "isotope": "105Pd", "quadrupole_coupling_size_MHz": 59.7, "highest_NQR_line_MHz": 17.9}, "Bi": {"Vzz_1e21_V_per_m2": -20.6, "asymmetry": 0.0, "Vzz_axis": "along c", "isotope": "209Bi", "quadrupole_coupling_size_MHz": 211, "highest_NQR_line_MHz": 35.1}}}, "structure": {"cell": {"a": 4.652, "c": 9.061}, "sites": [["Sr", "2a", 0, 0, 0], ["Pd", "2c", "1/3", "2/3", 0.25], ["Bi", "2d", "1/3", "2/3", 0.75]], "relaxed_in": "r²SCAN+rVV10", "starting_structure": "a guess, made by putting other elements into another crystal's structure, and relaxing or resizing it with learned potentials"}, "ground_state": {"method": "r²SCAN+rVV10", "program": "our DFT code", "energy_above_hull_meV_per_atom": 41, "magnetic_order": "ferromagnetic", "kind_of_order_is_decided_in_this_method": false}, "notes_on_the_results": {"notes": ["At Bi, a coarser mesh of k-points changes the gradient by 13%.", "By Löwdin's projections, Bi's p orbital along the axis of Vzz holds 1.36 electrons, and the two across it 1.17 each on average. These counts move charge from anions to cations, so they compare only between sites with like neighbours, and to about 0.03 electron. In our tests an imbalance of under 0.2 electron followed the gradient poorly.", "At Sr and Pd, a coarser mesh of k-points may change the gradient by up to a quarter, or by 0.04 × 10²¹ V/m² where it is small.", "The remaining notes are on the crystal's structure and ground state.", "The crystal lies 41 meV per atom above another structure of this formula, one built by analogy with a form of CaPdBi, in space group Pnma.", "The magnetic order is undecided, since the lowest states are too close to rank with confidence. DFT often gives a metal weak moments that the real one lacks, so this one's may not be real."]}, "run_times": {"this_property": ["Our DFT code, r²SCAN+rVV10 single point with electric field gradients, 2 runs (6 atoms, spin-polarised, 800 eV cutoff): 45 s (1,372 k-points) and 2.3 min (2,700 k-points) on 16 vCPUs (Intel Xeon).", "Our DFT code, r²SCAN+rVV10 single point (6 atoms, 726 k-points, spin-polarised): 78 s on 4 vCPUs (Intel Xeon).", "Together these used 55 vCPU-minutes."]}}